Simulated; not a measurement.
{"formula": "BaTiN2", "space_group": "P4/nmm", "property": "Seebeck coefficient against doping and temperature", "of": {"carriers": "electrons"}, "method": {"name": "Boltzmann equation at a constant relaxation time, on HSE06's bands with spin–orbit coupling, as our own script fitted them to its levels and r²SCAN's", "program": "The DFT code and BoltzTraP2 26.3.1", "known_error": "In our tests on 16 doped crystals with gaps under 1 eV in r²SCAN, it missed 66 measured coefficients by 20 μV/K in the median, and nine in ten by under 70. Our checks add no k-points between the lines that a note describes, so a value can occasionally be off by several times what they show, above all where many bands cross near an edge, as in a supercell."}, "notes": ["Each mass is that of one parabolic band with as many electrons and the same conductivity or Seebeck coefficient.", "While one sign of carrier conducts, the coefficient depends on how the relaxation time changes with energy, and not on its length. The second set of values has scattering in proportion to the density of states, which in doped crystals missed measurements by more, nearly always falling short, and sometimes had the wrong sign.", "The highest power factor is sought among the dopings of 10¹⁷ to 10²¹ per cm³ that give the coefficient the carriers' own sign, and leave the Fermi level within 0.5 eV of the gap.", "Doping only moves the Fermi level in the static crystal's bands, which is crude at 10²¹ per cm³. Phonon drag and polarons are left out, and whether the crystal can be so doped or so heated isn't calculated."], "caution": "Some of these results are doubtful; see the notes after them.", "structure": {"origin_choice": 2, "cell": {"a": 3.985, "c": 8.04}, "sites": [["Ba", "2c", 0.25, 0.25, 0.3309], ["Ti", "2c", 0.25, 0.25, 0.9207], ["N", "2a", 0.75, 0.25, 0], ["N", "2c", 0.25, 0.25, 0.6953]], "relaxed_in": "r²SCAN", "starting_structure": "a calculated one, made by putting other elements into a structure from the Materials Project or the Crystallography Open Database and relaxing it with the learned potential PET-OMat"}, "values": {"net_doping_per_cm3": [1e+18, 1e+19, 1e+20, 1e+21], "seebeck_coefficient_microvolt_per_K": {"300 K": [-463, -265, -79, null], "600 K": [-524, -325, -131, null], "900 K": [-559, -361, -165, null]}, "seebeck_coefficient_with_scattering_by_density_of_states_microvolt_per_K": {"300 K": [-458, -260, -74, null], "600 K": [-515, -317, -122, null], "900 K": [-548, -350, -152, null]}, "seebeck_coefficient_by_axis_microvolt_per_K": {"a": {"300 K": [-463, -265, -79, null], "600 K": [-524, -325, -131, null], "900 K": [-559, -361, -165, null]}, "c": {"300 K": [null, null, null, null], "600 K": [null, null, null, null], "900 K": [null, null, null, null]}}, "conductivity_over_relaxation_time_1e18_per_ohm_m_s": {"300 K": [0.082, 0.82, 7.7, null], "600 K": [0.078, 0.77, 7.4, null], "900 K": [0.074, 0.74, 7.1, null]}, "conductivity_over_relaxation_time_by_axis_1e18_per_ohm_m_s": {"a": {"300 K": [0.12, 1.2, 12, null], "600 K": [0.12, 1.2, 11, null], "900 K": [0.11, 1.1, 11, null]}, "c": {"300 K": [null, null, null, null], "600 K": [null, null, null, null], "900 K": [null, null, null, null]}}, "undoped_seebeck_coefficient_microvolt_per_K": {"900 K": -367}, "undoped_seebeck_coefficient_with_scattering_by_density_of_states_microvolt_per_K": {"900 K": -937}, "undoped_seebeck_coefficient_by_axis_microvolt_per_K": {"a": {"900 K": -368}, "c": {"900 K": null}}, "undoped_conductivity_over_relaxation_time_1e18_per_ohm_m_s": {"900 K": 0.00041}, "undoped_conductivity_over_relaxation_time_by_axis_1e18_per_ohm_m_s": {"a": {"900 K": 0.00062}, "c": {"900 K": null}}, "undoped_carriers_of_each_sign_per_cm3": {"900 K": 3900000000000000.0}, "fermi_level_above_the_conduction_band_bottom_eV": {"300 K": [-0.09, -0.02, 0.08, null], "600 K": [-0.21, -0.09, 0.07, null], "900 K": [-0.35, -0.17, 0.05, null]}, "conductivity_mass_in_electron_masses": {"300 K": [0.34, 0.35, 0.36, null], "600 K": [0.36, 0.36, 0.38, null], "900 K": [0.38, 0.38, 0.4, null]}, "seebeck_mass_in_electron_masses": {"300 K": [0.79, 0.77, 0.59, null], "600 K": [0.63, 0.62, 0.55, null], "900 K": [0.56, 0.55, 0.51, null]}, "highest_power_factor_over_relaxation_time_1e10_W_per_m_K2_s": {"300 K": 7.1, "600 K": 14, "900 K": 19}, "doping_at_that_power_factor_per_cm3": {"300 K": 3e+19, "600 K": 6e+19, "900 K": 9e+19}, "seebeck_coefficient_at_that_power_factor_microvolt_per_K": {"300 K": -167, "600 K": -172, "900 K": -172}, "gap_of_these_bands_eV": 1.74}, "ground_state": {"method": "r²SCAN", "program": "dft", "energy_above_hull_meV_per_atom": 0, "magnetic_order": "none"}, "notes_on_the_results": {"notes": ["The bands are r²SCAN's, corrected by a fit to HSE06's own levels at 43 k-points. Near the edges the fit misses a point that is left out of it by about 2 meV, on average.", "The bands have a gap of 1.74 eV, against a gap of 1.00 eV in r²SCAN with spin–orbit coupling.", "Within 0.3 eV of their bottom, the conduction bands have minima at Γ (one valley).", "The sums count the calculated bands' states within 1.2 eV of the band edges, with BoltzTraP2's limit on the Fermi function's argument (fd._FD_XMAX) set to 60. For the second set, our script finds the mean squared velocity at each energy in bins of 0.005 meV, on up to eight randomly shifted k-meshes.", "BoltzTraP2 interpolated the bands from 507 k-points that symmetry leaves distinct, and misses further points near the edges by about 1 meV. The crystal's lattice planes lie up to 8.0 Å apart, so each k-point near a band edge was put on a line of 12 across the zone, at right angles to those planes. As a check, the sums were repeated with lines of half as many, and with a Fourier series that is smoother from one line to the next, each time with other random shifts. That changes the given tables of Seebeck coefficients and conductivities by 5% or less, with a coefficient's size taken as at least 86 μV/K and at most 500. Any that it changes by over 5%, or doesn't give, is null, as is an axis's coefficient wherever its conductivity is. So is any mass or power factor that rests on one, or itself changes by over 10%, or whose best doping isn't settled. The values along an axis are null wherever it conducts under 2% as well as the best, since the fit's errors of a few meV can exceed the bands' own dispersion along it.", "The undoped values hang on the gap, and the coefficient above all on the assumption that electrons and holes have the same relaxation time. At 900 K they hold only for a perfect crystal, since a real one's defects can outnumber so few carriers. At 300 and 600 K so few carriers cross the gap that they aren't given.", "A Seebeck coefficient is also null where the Fermi level would lie over 0.5 eV beyond the gap, which wasn't calculated.", "The values without an axis are for grains of all orientations side by side. It can conduct under 5% as well along c as it does at best, so the coefficient there is of little use.", "The remaining notes are on the crystal's structure and ground state.", "At its size, the gap in r²SCAN is typically 20 to 40% too narrow, by our tests, and can be under half the real one."]}, "run_times": {"this_property": ["r²SCAN+SOC single point with band energies, 3 runs (8 atoms, 64 k-points): from 10 s (bands at 40 k-points) to 22 s (bands at 191 k-points) on 16 vCPUs (AMD EPYC), summing to 53 s.", "r²SCAN+SOC single point with band energies, 3 runs (8 atoms, 64 k-points): from 10 s (bands at 12 k-points) to 13 s (bands at 22 k-points) on 4 vCPUs (AMD EPYC), summing to 33 s.", "Gaussian-process model of a hybrid's correction to the bands, 3 runs: 1 to 2 s each on 4 vCPUs (AMD EPYC), summing to 5 s.", "HSE06+SOC single point with band energies, 2 runs (8 atoms, 75 k-points, light settings): 44 s (bands at 18 k-points) and 49 s (bands at 13 k-points) on 16 vCPUs (AMD EPYC).", "r²SCAN+SOC single point with band energies (8 atoms, 64 k-points, bands at 162 k-points): 13 s on 16 vCPUs (Intel Xeon).", "BoltzTraP2, band interpolation and Boltzmann transport, 3 runs (8 atoms, 6 bands): from 32 s to 63 s (both of those: 507 irreducible k-points) on 4 vCPUs (AMD EPYC), summing to 2.4 min.", "BoltzTraP2, band interpolation and search for valleys (8 atoms, 6 bands, 351 irreducible k-points): 16 s on 4 vCPUs (AMD EPYC).", "Together these used 56 vCPU-minutes."]}}